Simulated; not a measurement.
{"formula": "Mo2Co3Rh3", "space_group": "Pm", "property": "plasma frequency and Fermi velocity", "method": {"name": "r²SCAN", "program": "The DFT code and BoltzTraP2 26.3.1", "known_error": "In our tests on 28 metals, its plasma frequencies missed the measured ones by 13% in the median and were mostly too high, most of all in the magnets Fe and FeSn, at 1.7 and 2.6 times the measured."}, "notes": ["BoltzTraP2 interpolated the bands from 1967 irreducible k-points. The sums over the Fermi surface are at 300 K, without spin–orbit coupling. The plasma frequency is Drude's, unscreened. All electrons are taken to have one mean free path λ, which isn't calculated. Correlations that make electrons heavier are left out.", "These are the figures of the magnetic order that is given, and can change much with that order.", "The remaining notes are on the crystal's structure and ground state.", "r²SCAN puts the magnetic metals Cr, Fe and Co too low in energy beside many of their compounds, so one that has been made can seem unstable, most of all where that element is among its competing phases.", "r²SCAN can give a metal moments that are too large, or that the real one lacks, and can choose the wrong order."], "structure": {"cell": {"a": 5.298, "b": 4.258, "c": 5.287, "beta": 119.51}, "sites": [["Mo", "1a", 0, 0, 0], ["Mo", "1b", 0.3376, 0.5, 0.6798], ["Co", "1a", 0.0113, 0, 0.5232], ["Co", "1a", 0.5043, 0, 0.0119], ["Co", "1b", 0.8482, 0.5, 0.6716], ["Rh", "1a", 0.5148, 0, 0.5162], ["Rh", "1b", 0.3389, 0.5, 0.1648], ["Rh", "1b", 0.8374, 0.5, 0.1777]], "relaxed_in": "r²SCAN", "starting_structure": "a calculated one from the Open Quantum Materials Database"}, "values": {"plasma_frequency_eV": 2.8, "rms_fermi_velocity_1e5_m_per_s": 2.45, "resistivity_times_mean_free_path_1e-16_ohm_m2": 17.7, "lowest_plasma_frequency_eV": 2.25, "highest_plasma_frequency_eV": 3.4, "resistivity_times_mean_free_path_along_best_axis_1e-16_ohm_m2": 11.8, "resistivity_times_mean_free_path_along_worst_axis_1e-16_ohm_m2": 25.1}, "ground_state": {"method": "r²SCAN", "program": "dft", "energy_above_hull_meV_per_atom": 67, "magnetic_order": "antiferromagnetic"}, "notes_on_the_results": {"notes": ["The plasma frequency is 3.40 eV along [101], 2.62 along [10−1] and 2.25 along b, with a root mean square of 2.80. On their own k-mesh, these sums have 0.65 states per eV and atom at the Fermi level.", "The resistivity times λ is 11.8 × 10⁻¹⁶ Ω m² along [101], 22.3 along [10−1] and 25.1 along b, with a harmonic mean of 17.7."]}, "run_times": {"this_property": ["r²SCAN single point with band energies, 13 runs (16 atoms, 420 k-points, spin-polarised): from 59 s (bands at 105 k-points) to 2.5 min (bands at 320 k-points) on 16 vCPUs (AMD EPYC), summing to 24 min.", "BoltzTraP2, band interpolation and Boltzmann transport, 4 runs (16 atoms, 22 bands): from 4 s (105 irreducible k-points) to 29 s (1,967 irreducible k-points) on 4 vCPUs, summing to 45 s.", "Together these used 6.5 vCPU-hours."]}}